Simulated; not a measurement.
{"what": "Modifying a surface, as before an etch: added HCl, on a rearranged form of bare anatase TiO₂(001)", "coverage": "2 HCl molecules in the cell, which is 1.6 per nm², or 2/9 for each (1×1) cell of the unreconstructed face", "series": "The coverage changes, through 1, 2, 4, 7, 9 and 14 in the cell.", "method": "Plane-wave PAW DFT in our DFT code, with a smooth cutoff centred on 570 eV, a Γ-centred 2×2 mesh, a dipole correction, and Gaussian smearing of 0.02 eV, extrapolated to zero. Slabs and gases were relaxed in r²SCAN+rVV10. RPBE, rev-vdW-DF2 and HSE06 are single points on the r²SCAN+rVV10 structures and lattice, and of those only rev-vdW-DF2 has dispersion. The cell keeps the untreated lattice, so a modified layer can be strained. Energies have no zero-point, thermal or spin–orbit terms, and none is a barrier. Each slab's energy had a search for lower electronic states, spin-polarised ones included (a lighter one in HSE06). Each gas is the lowest of a few shapes, in each functional's own lowest spin, which needn't be the measured ground state.", "starting_surface": "Ti₃₆O₇₂, over 128.3 Å². The slab was cut from the bulk crystal, with 4 trilayers, of which the lowest 2 are held. Its back is bare and relaxed. This slab is the plain cut, which leaves out any reconstruction of the real clean face. An adsorbate can open its strained Ti–O–Ti bridges. All that, and any count in its name, describes the surface as it was first made. A further search with nothing added, on learned potentials and then in DFT, found a rearranged form, which is the start here. Its energy against the first, in eV a cell, is -0.79 in r²SCAN+rVV10, -2.06 in RPBE and -0.95 in rev-vdW-DF2. Back bonds broken: 8 Ti–O. New ones: 3 Ti–O. Atoms other than H, N, O, S and halogens that lie over 1.2 Å from the first places that they best match: 2 Ti (up to 2.6 Å). Its top, from which heights count, lies 1.7 Å above the first form's. A real surface needn't have this form.", "search": "Basin hopping with short anneals, on the learned potentials PET-MAD-XS and PET-MAD-S (1.6), which have no spin, tried 3,967 structures, with the added atoms on the surface, in its bonds and beneath it. From the lowest, 400 more were tried on another learned potential. The lowest from a search that began on the surface as it was first made was a start and a candidate too. The lowest structures at a lower coverage (repeated at other sites), at a neighbouring coverage (after a further search) and with other added elements were also tried here, first on a learned potential. The surface's own atoms could move, but none was added or lost. A structure didn't count if a molecule had come off (but for a hydride that hydrogen bonds hold), if two like added atoms had bonded, if one lay among the held atoms, or if it stood over 6 Å above the starting top. DFT calculated 23 of them and relaxed 21, with PET-MAD-S choosing the optimiser's steps. The lowest in this cell needn't be the real surface's form, nor one that it can reach.", "known_errors": "This surface's values haven't been checked against measurements. On elemental metals, r²SCAN+rVV10 overbound 14 measured adatoms by a mean 12% of their bonds (0.41 eV), and RPBE erred by 5%. Against nine measured enthalpies of reactions among main-group gases, the bare electronic energies were off by a mean 2% (0.16 eV) in r²SCAN+rVV10, 8% in RPBE, 5% in rev-vdW-DF2 and 2% in HSE06. Against four of tungsten's fluorides, which also lack spin–orbit coupling, r²SCAN+rVV10 overbound by a mean 7% (0.9 eV). Removal energies haven't been checked against measurements, and aren't etch rates. They can jump by several eV between coverages, with how well the hole heals. Of about 1,600 whose remaining atoms another calculation also reached, a fifth were over 10% lower with the rest in its lowest known form. RPBE's removal energies can be far below the others'. In one test each on Si, TiN and HfO₂, relaxing the slabs in RPBE at its own volume raised them by 1, 5 and 19% (up to 0.65 eV), which closed under a fifth of that difference. A second search, twice as hard and from another seed, ended over 0.05 eV a cell above or below the first in 3 of 78 plain overlayers, and in 33 of 76 rebuilt layers. Those 33 differed by a median 3% of the mean reaction energy (0.04 eV), and four by over 10%. On the same structures and one k-point, VASP differed from our DFT code by a mean 0.7% in both 173 reaction energies (0.01 eV) and 100 removal energies (0.03 eV). Lower structures can still have been missed. A rebuilt layer's shift of levels depends on the structure that its search ended in, which all the methods share. In 76 such layers a second search moved it by a mean 22% (0.24 eV) in r²SCAN+rVV10, and by up to 2 eV, with a change of sign. It moved 78 plain overlayers' shifts by a mean 4%, and seven of those by 0.05 to 0.5 eV.", "lowest_structure_in_r²SCAN+rVV10": "Back bonds broken in the cell: 2. Added atoms that lie beneath a neighbour, other than H on N, O or a halogen: 0. Still whole: 0 of the 2 HCl. Formed, and still on the surface: 1 H₂O (1 bonded to an atom of the surface).", "reaction_energies_eV (negative is downhill)": [{"reaction": "HCl(g) → HCl(surface, split or whole)", "mean_from_the_starting_surface": {"r²SCAN+rVV10": -1.89, "RPBE": -1.51, "rev-vdW-DF2": -1.71, "HSE06": -1.86}, "methods_on_its_sign": "they agree", "mean_from_1_to_2_in_the_cell": {"r²SCAN+rVV10": -1.06, "RPBE": -0.97, "rev-vdW-DF2": -1.0, "HSE06": -1.01}}], "taking_off_an_atom": {"about": "The energy to take one atom of the surface into the gas, alone or with ligands from within 5 Å. PET-MAD-S ranked up to 12 unlike atoms that have enough within that reach, mostly with only their own and the nearest others, and DFT relaxed what the easiest of those left behind. That had no further search, so each value is an upper bound on its reaction's energy in this cell. A lone atom was taken from a modified site. Bonds and moves are net changes, since a like atom can drop into the hole. Only these products were tried.", "from_this_surface": [{"leaves_as": "H₂O(g)", "its_unpaired_electrons_in_r²SCAN+rVV10": 0, "energy_eV": {"r²SCAN+rVV10": 1.17, "RPBE": 0.73, "rev-vdW-DF2": 1.03, "HSE06": 1.09}, "methods_on_the_sign": "they agree", "bonds_cut": {"Ti–O": 1}, "net_bonds_gained_by_the_rest": {"Ti–Cl": 1}, "its_ligands": "It had 2 of its 2 ligands already.", "atoms_tried": 6, "largest_move_of_the_rest_Å": 1.7, "with_the_rest_in_its_lowest_known_form": {"about": "Another calculation reached a lower structure of the remaining atoms, as the surface with O replaced by 2 Cl (1 in the cell). Getting there from this one may take several hops, which weren't calculated.", "energy_eV": {"r²SCAN+rVV10": 0.93, "RPBE": 2.03, "rev-vdW-DF2": 1.09, "HSE06": 1.6}}}]}, "the_modified_layer": {"about": "All in r²SCAN+rVV10, as means over each group. For the surface's own atoms, two numbers are the values before and after the modification. Bonds are judged by distance. A back bond joins two of the starting surface's atoms, other than H and terminal groups, and counts as broken once it's 25% longer or another atom has gone into it. ICOHP (more negative for a stronger covalent bond, and not a bond energy) and the bond order ICOBI come from our DFT code's own, still provisional projection, and compare only between bonds of the same elements. Bader's charges are left out where their basins are in doubt. Löwdin's depend on the projection, and show only trends.", "added_atoms": [{"atoms": "2 Cl, bonded to 1 Ti", "height_over_those_Å": 2.08, "Bader_charge_e": -0.61, "Löwdin_charge_e": -0.35, "Cl–Ti": {"length_Å": 2.251, "range_Å": [2.21, 2.29], "ICOHP_eV": -4.33, "ICOBI": 0.85}}, {"atoms": "2 H, bonded to 1 O", "height_over_those_Å": 0.39, "Bader_charge_e": 0.63, "Löwdin_charge_e": 0.42, "H–O": {"length_Å": 0.98, "ICOHP_eV": -8.86, "ICOBI": 0.72}}], "lowest_and_highest_added_atom_over_the_starting_top_Å": [-0.13, 1.91], "mean_distance_to_the_nearest_like_added_atom_Å": {"Cl": 6.26, "H": 1.57}, "the_surface's_atoms": [{"atoms": "1 O, bonded to 2 H of the added atoms", "rise_Å": 1.09, "Bader_charge_e": [-1.16, -1.22], "change_of_Löwdin_charge_e": 0.1, "back_bonds_an_atom": {"before": 2.0, "kept": 1.0, "broken": 1.0}, "kept_back_bonds": {"to": "Ti", "length_Å": [2.051, 2.067], "ICOHP_eV": [-3.75, -3.16], "ICOBI": [0.595, 0.402]}}, {"atoms": "2 Ti, bonded to 1 Cl of the added atoms", "rise_Å": 0.52, "Bader_charge_e": [2.25, 2.23], "change_of_Löwdin_charge_e": -0.08, "back_bonds_an_atom": {"before": 4.0, "kept": 3.0, "broken": 1.0}, "kept_back_bonds": {"to": "O", "length_Å": [1.877, 1.799], "ICOHP_eV": [-5.66, -6.3], "ICOBI": [0.934, 1.03]}}], "broken_back_bonds_in_the_cell": 2}, "levels_eV": {"about": "The edges are the highest filled and lowest empty levels on the mesh, from the vacuum over the top face. The whole slab's are often states of its untreated back, so the upper half's take only levels with a third or more of their weight above about the starting slab's middle, and can jump by 1 eV or more as a level crosses that share. They are a thin slab's, which may be surface states, and aren't the bulk's ionisation energy or electron affinity.", "edges": {"r²SCAN+rVV10": {"before": {"whole_slab": [-7.1, -4.71], "upper_half": [-7.31, -4.43]}, "after": {"whole_slab": [-7.41, -5.0], "upper_half": [-7.82, -4.71]}}, "HSE06": {"before": {"whole_slab": [-7.83, -4.29], "upper_half": [-8.03, -4.0]}, "after": {"whole_slab": [-8.14, -4.59], "upper_half": [-8.53, -4.27]}}}, "rise_of_the_vacuum_level_over_the_held_atoms'_potential": {"r²SCAN+rVV10": 0.31, "RPBE": 0.34, "rev-vdW-DF2": 0.26, "HSE06": 0.32}}, "other_structures": {"others_that_r²SCAN+rVV10_relaxed_to_within_0.01_to_0.2_eV_a_cell": 8, "some_with_other_sites_or_bonds (which needn't be the next lowest)": [{"r²SCAN+rVV10_energy_above_this_one_eV_a_cell": 0.14, "added_atoms": "2 Cl bonded to 1 Ti; 2 H bonded to 1 O. Broken bonds of the surface's own: 4. New ones: 7."}, {"r²SCAN+rVV10_energy_above_this_one_eV_a_cell": 0.14, "added_atoms": "2 Cl bonded to 1 Ti; 2 H bonded to 1 O. Broken bonds of the surface's own: 3. New ones: 6."}, {"r²SCAN+rVV10_energy_above_this_one_eV_a_cell": 0.39, "added_atoms": "2 Cl bonded to 1 Ti; 2 H bonded to 1 O. Broken bonds of the surface's own: 0."}]}, "structure": {"about": "Relaxed in r²SCAN+rVV10, in Cartesian Å, and without its 80 deepest atoms.", "cell": [[11.325, 0.0, 0.0], [0.0, 11.325, 0.0], [0.0, 0.0, 28.0]], "added": ["Cl 9.46 2.99 13.76", "H 3.06 1.92 12.10", "Cl 3.83 5.13 12.09", "H 3.83 3.24 11.72"], "others": ["O 9.44 5.54 11.73", "Ti 9.45 3.73 11.68", "O 3.75 2.27 11.52", "O 7.99 3.00 10.86", "O 10.90 3.00 10.86", "O 10.92 8.19 10.74", "O 7.94 8.19 10.74", "Ti 9.43 7.06 10.67", "O 3.77 7.86 10.40", "O 0.09 11.30 10.32", "O 7.45 11.31 10.32", "O 3.75 11.16 10.20", "Ti 3.77 6.11 10.01", "Ti 7.55 1.67 9.69", "Ti 11.31 1.66 9.67", "Ti 7.57 9.59 9.66", "Ti 11.29 9.58 9.66", "Ti 3.78 1.48 9.61", "Ti 3.77 9.43 9.51", "O 5.61 1.95 9.33", "O 1.92 1.93 9.32", "O 5.68 9.43 9.23", "O 1.85 9.42 9.23", "O 9.43 1.56 9.17", "O 9.43 9.75 9.16", "O 9.43 6.29 9.12", "O 2.40 5.67 8.99", "O 5.15 5.68 8.98"]}, "run_times": ["r²SCAN+rVV10 relaxation of the starting surface in our DFT code, with other functionals' single points, 2 runs (108 atoms): 575 to 1,186 s each on 16 vCPUs (AMD EPYC, AMD EPYC 9755).", "r²SCAN+rVV10 relaxations of a gas in our DFT code, with other functionals' single points, 2 runs (2 to 3 atoms): 291 to 800 s each on 8 vCPUs (AMD EPYC).", "relaxations with the treatment undone, on the learned potential PET-MAD-S (1.6): 31 s on 16 vCPUs (AMD EPYC 9755).", "HSE06 single points in our DFT code, from r²SCAN+rVV10's states, 2 runs (108 to 112 atoms): 47 to 97 s each on one H100.", "basin hopping on the learned potentials PET-MAD-XS and PET-MAD-S (1.6), 3 runs (112 atoms): 1,219 to 1,668 s each on 16 vCPUs (AMD EPYC).", "random changes to structures, with no calculation, 2 runs: 6 to 8 s each on 4 vCPUs (Intel Xeon).", "relaxations with a learned potential, and not DFT, 6 runs (112 atoms): 2 to 13 s each on one shared H100.", "r²SCAN+rVV10 relaxations of a coverage's candidates in our DFT code, with other functionals' single points, 3 runs (112 atoms): 917 to 6,013 s each on 16 vCPUs (AMD EPYC 9755, Intel Xeon 6975P-C).", "r²SCAN+rVV10 relaxations of the surfaces that products leave behind, in our DFT code, with other functionals' single points (109 atoms): 1,310 s on 16 vCPUs (AMD EPYC 9755)."]}